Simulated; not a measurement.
{"formula": "MgRhF6", "space_group": "R-3", "property": "lattice thermal conductivity", "of": {"temperature_K": 300}, "method": {"name": "the phonons' Boltzmann equation with three-phonon, four-phonon and isotope scattering but none by spins, and wave-like tunnelling between branches, on forces from r²SCAN", "program": "The DFT code, phono3py 4.13 and FourPhonon 1.3, with our own scripts for the force constants", "known_error": "Our test against measurement left out runs that failed such a check."}, "notes": ["The crystal is taken as perfectly ordered, and any mixing of its elements on one kind of site, as in a solid solution, would usually lower the conductivity, and greatly if their masses differ widely.", "The forces are those of the ferromagnetic state that was calculated, at 0 K. Heat that the spins carry is left out, and so is their scattering of phonons. That scattering would lower the lattice's part, above all where the spins are disordered. In our test at 300 K, MnF₂, MnO and MnTe, and NiO and Fe₂O₃ with a U, came out at 0.7 to 1.4 times their measured conductivities, but Cr₂O₃ at 3.4 times.", "Wavevectors q are in the reciprocal axes of the conventional cell.", "The remaining notes are on the crystal's structure and ground state.", "r²SCAN can choose the wrong magnetic order, or give one to a crystal that really has none."], "caution": "Some of these results are doubtful; see the notes after them.", "values": {"conductivity_W_per_m_K": null}, "structure": {"cell": {"a": 4.995, "c": 13.551}, "sites": [["Mg", "3a", 0, 0, 0], ["Rh", "3b", 0, 0, 0.5], ["F", "18f", 0.0089, 0.3706, 0.2491]], "relaxed_in": "r²SCAN", "starting_structure": "a calculated one from the Materials Project"}, "ground_state": {"method": "r²SCAN", "program": "dft", "energy_above_hull_meV_per_atom": 0, "magnetic_order": "ferromagnetic", "kind_of_order_is_decided_in_this_method": false}, "notes_on_the_results": {"notes": ["The conductivity isn't settled, since the fitted force constants miss the cubic forces by 27.5%, where the limit is 25%. That is a failure of the fit, which in a magnet or a metal can come of the electrons changing their state as the atoms move.", "The solution itself came to 7.52 W/(m K), as a mean over directions. That and the figures below may be far off, and count as no values. The force constants were fitted to the forces in 170 randomly displaced supercells, with Born charges found by perturbation theory with PBEsol+U, on the crystal as relaxed in that, with a U of 3.5 eV on Rh.", "By direction, the solution came to 6.65 W/(m K) in the plane of a and b, and 9.26 along c.", "The heat capacity is 2.77 MJ/(m³ K). In displacements as large as classical thermal motion's, the cubic forces are 18% of the harmonic ones. The strongest bonds set that figure, which says little of a loosely held atom. Over all the modes, most of which carry little heat, the phonons' widths are on average 2.4% of their frequencies. Four-phonon collisions make 10% of the scattering of those that carry the heat.", "Half of the heat is carried by phonons below 67 cm⁻¹, and nine tenths below 207, in a spectrum that reaches 674 and whose widest gap runs from 521 to 559. Half is carried by free paths of over 25 nm, in modes that hold 2.1% of the heat capacity. Half is carried by phonons that are faster than 3.1 km/s, and half by those that live longer than 8.2 ps. These medians follow whichever modes still carry the heat, so more scattering can raise them.", "By frequency, in steps of 50 cm⁻¹ from zero, the shares of the heat are 30, 49, 8, 2, 3 and 3%, with 4% above 300. By branch, counted from the lowest at each wavevector, the first 6 carry 39, 29, 18, 1, 1 and 3%, and the other 18 together 10%.", "These are the 8 modes with the largest shares of the heat on this mesh of 1,089 wavevectors, each with its number of equivalent wavevectors, its frequency, speed and lifetime, and their joint share: branch 1 at q = (1/11, 0, 0), ×6, 20 cm⁻¹, 4.0 km/s, 51 ps, 4.2%; branch 2 at q = (1/11, 0, 0), ×6, 21 cm⁻¹, 3.5 km/s, 42 ps, 2.7%; branch 3 at q = (1/11, 0, 0), ×6, 32 cm⁻¹, 5.2 km/s, 18 ps, 2.5%; branch 3 at q = (0, 0, 1/3), ×2, 40 cm⁻¹, 4.8 km/s, 33 ps, 1.8%; branch 2 at q = (0, 1/11, 1/3), ×6, 28 cm⁻¹, 3.4 km/s, 24 ps, 1.5%; branch 3 at q = (1/11, 0, 1/3), ×6, 50 cm⁻¹, 4.6 km/s, 13 ps, 1.4%; branch 1 at q = (0, 1/11, 1/3), ×6, 26 cm⁻¹, 3.1 km/s, 28 ps, 1.4%; branch 1 at q = (1/11, 0, 1/3), ×6, 24 cm⁻¹, 2.3 km/s, 41 ps, 1.1%. The modes nearest Γ also stand for the longer waves that the mesh misses, so their shares, and those of the lowest frequencies, depend on the mesh.", "It would be 11% higher without four-phonon scattering, the same with one isotope of each element, and the same by relaxation times. Tunnelling between modes gives 5% of it, or 0.36 W/(m K), which is left out of the shares of the heat above. Our own correction for the longest sound waves, which phono3py's mesh samples poorly, gives 8% of the conductivity. In grains of 100 nm, whose walls scatter every phonon, it is 5.69 W/(m K), or 76% as much. Of the heat in those grains, tunnelling aside, half is carried below 77 cm⁻¹ and nine tenths below 250, and the lowest three branches carry 81%. With the bulk crystal's tunnelling, the conductivity within such a grain is 5.09 W/(m K) along a, 5.09 along b and 6.87 along c. Tunnelling isn't calculated again for the mean values without four-phonon scattering, with one isotope of each element and in grains, but is held at 0.36 W/(m K).", "By the fitted force constants, the lowest optical mode at Γ is 135 cm⁻¹, with 100% of its kinetic energy on F; and the lowest mode of the waves that double the cell, at q = (0, 1/2, 1), is 75 cm⁻¹, with 49% of its kinetic energy on Rh, 41% on F and 11% on Mg.", "A separate calculation of its harmonic spectrum, by frozen waves, found no imaginary mode at its own wavevectors.", "The remaining notes are on the crystal's structure and ground state.", "The magnetic order is undecided, since the lowest states are too close to rank with confidence.", "The gap depends on the order: in r²SCAN and on the same k-points, another state, with opposed spins and no net moment, has a gap that is 0.11 eV wider.", "Without a U, the gap in r²SCAN of a compound with moments on an open d shell can be several times too narrow.", "The ground state leaves out spin–orbit coupling, which is strong on Rh, and can change or remove the moments, and with them the order and any gap."]}, "run_times": {"this_property": ["Drawing of randomly displaced supercells: 2 s on 4 vCPUs (AMD EPYC).", "r²SCAN single point, 174 runs (spin-polarised): from 22 s (24 atoms, 50 k-points) to 4.8 min (40 atoms, 45 k-points) on 16 vCPUs, summing to 3.0 h.", "PBEsol+U single point, 5 runs (8 atoms, spin-polarised): from 6 s (98 k-points) to 12 s (432 k-points) on 4 vCPUs (AMD EPYC), summing to 36 s.", "PBEsol+U search for the lowest filling of the orbitals, 2 runs (8 atoms, 3×3×3 k-mesh, spin-polarised, light settings): 3 to 15 s each on 4 vCPUs (AMD EPYC).", "PBEsol+U relaxation (8 atoms, 98 k-points, spin-polarised, 7 steps): 12 s on 4 vCPUs (AMD EPYC).", "PBEsol+U single point with band energies (8 atoms, 432 k-points, bands at 247 k-points, spin-polarised): 10 s on 16 vCPUs (AMD EPYC).", "PBEsol+U single point with band energies (8 atoms, 432 k-points, bands at 40 k-points, spin-polarised): 12 s on 4 vCPUs (AMD EPYC).", "PBEsol+U DFPT permittivity and Born charges with their ground state (8 atoms, 6×6×6 k-mesh, 6×6×6 k-mesh for the field's response in a reduced basis, 8×8×8 k-mesh for the sum of the electric susceptibility, spin-polarised): 84 s on 16 vCPUs (AMD EPYC).", "phono3py and FourPhonon, phonon Boltzmann transport with three-phonon scattering and randomly sampled four-phonon processes, after a fit of force constants to given forces (8 atoms, 1,089 three-phonon q-points): 3.3 min on 16 vCPUs (AMD EPYC).", "Together these used 50 vCPU-hours."]}}